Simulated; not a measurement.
{"formula": "NiRuP", "space_group": "P4/nmm", "property": "optical response and colour of a metal", "method": {"name": "r²SCAN", "program": "dft", "known_error": "In our tests on 21 metals, its reflectance near 633 nm missed the measured one by 4 percentage points in the median, but by 19 to 28 in copper, TiN and AuAl₂, and in an earlier test by 38 in VN."}, "notes": ["The spectrum is that of independent particles, without local fields or spin–orbit coupling. The free electrons' damping isn't calculated, but taken as 0.1 eV. The transitions between bands are smeared by 0.1 eV, and their lifetimes, which would smooth peaks and dips, are left out.", "A reflectance is a flat surface's at normal incidence, and the colour is that of its mirror reflection in daylight. They and ε are means over polarisations. The film is free-standing and has that mean ε, and the sunlight is AM1.5G. The sphere is far smaller than the wavelength, and a value for a range is a mean over photon energy.", "The lowest plasmon is taken as the first energy at which ε₁ rises through zero with an ε₂ under 2, or under 5 if that zero is sharp. The strongest peak of energy loss can lie far higher. Over 8 eV ε₁ often grazes zero, so the plasmon can be many eV wide, and another zero could have counted. Its energy hasn't been tested against measurement."], "structure": {"origin_choice": 2, "cell": {"a": 7.59, "c": 5.329}, "sites": [["Ni", "8i", 0.25, 0.0119, 0.2413], ["Ru", "8i", 0.25, 0.5133, 0.7399], ["P", "2a", 0.75, 0.25, 0], ["P", "2c", 0.25, 0.25, 0.9741], ["P", "4e", 0, 0, 0.5]], "relaxed_in": "r²SCAN", "starting_structure": "a calculated one from the Open Quantum Materials Database"}, "values": {"unscreened_plasma_energy_of_free_electrons_eV": 4.31, "least_unscreened_plasma_energy_over_polarisations_eV": 4.14, "polarisation_of_plasmon_and_onset": "none, as they are those of the mean ε", "lowest_plasmon_eV": 22.28, "interband_onset_eV": null, "reflectance_percent": {"450 nm": 46, "550 nm": 54, "633 nm": 56, "650 nm": 57}, "permittivity_at_633_nm": {"ε1": -2.1, "ε2": 20}, "interband_ε2": {"0.5 eV": 67, "0.75 eV": 40, "1 eV": 31, "1.25 eV": 29, "1.5 eV": 25, "2 eV": 20, "3 eV": 14, "5 eV": 11}, "plasmonic_quality_−ε1/ε2_at_633_nm": 0.1, "colour_CIELAB": {"L*": 78, "a*": 0, "b*": 8, "C*": 8}, "sunlight_absorbed_by_an_opaque_piece_percent": 42, "daylight_through_a_10_nm_film_percent": 26, "width_of_hyperbolic_range_eV": 0.0, "absorption_of_a_small_sphere_in_water_um2_per_um3": {"400 to 700 nm": 16, "700 to 1350 nm": 5.3}, "mean_interband_ε2_from_800_to_2500_nm": 35}, "ground_state": {"method": "r²SCAN", "program": "dft", "energy_above_hull_meV_per_atom": 8, "magnetic_order": "none"}, "notes_on_the_results": {"notes": ["The free electrons' plasma energy is 4.31 eV (4.4 across c and 4.1 along c). The mean ε₁ first rises through zero at 2.52 eV, but with an ε₂ of 13 that is too damped to count as a plasmon. The lowest zero that is sharp, or has little loss, is the plasmon at 22.28 eV.", "The mean ε₂ of the transitions between bands is already over 1 at 0.3 eV, the lowest energy that is looked at, so no onset is given. A clear window, in which it stays under 1 just above the plasmon, is looked for only where the plasmon lies under 5 eV.", "At 633 nm, depending on the polarisation, it reflects 57% across c and 55% along c, a contrast of 2 points.", "The absorption of a small sphere of it in water has no strong, clear peak between 0.5 and 5 eV, but rises to 44 μm² per μm³ by 5 eV. The sphere's plasmon needs ε₁ near −3.5 and a small ε₂.", "From 1.33 eV to 1.67 eV, ε₁ is negative for one polarisation and positive for another, and that is the widest of several such stretches. But to count as hyperbolic it has to be larger in size than ε₂ in both, and no such range is 0.05 eV wide. Within that stretch it comes nearest at 1.48 eV, where ε is 2.7 + 26i across c and −9.1 + 23i along c.", "The remaining notes are on the crystal's structure and ground state.", "The crystal lies 8 meV per atom above another structure of this formula, one from Alexandria in space group F-43m."]}, "run_times": {"this_property": ["r²SCAN single point with independent-particle optics (24 atoms, 200 k-points, 100-point k-mesh for the optics, 335 bands, k·p interpolation between the k-points): 6.2 min on 4 vCPUs (Intel Xeon)."]}}